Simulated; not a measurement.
{"formula": "Sr5Nb4O15", "space_group": "P-3c1", "property": "Raman spectrum", "method": {"name": "harmonic modes at Γ, from force constants, Born charges and Raman tensors by perturbation theory in r²SCAN, with Placzek's formula for a powder's areas at 532 nm and 300 K, off resonance", "program": "The DFT code, with our own scripts for the modes, their symmetries and their areas", "known_error": "In our tests on 40 insulators, half of 110 measured Raman lines were met within 1.4%, and nine in ten within 7%; the line of largest area was the one that is measured strongest in 8 of 10 crystals (whose spectra we took from memory), and no efficiency was set against a measured one."}, "notes": ["Strongest means of largest area. Widths aren't calculated, and a narrow line may stand taller.", "Only a few kinds of bond are examined in naming a mode's motion, so it may also stretch others.", "The remaining notes are on the crystal's structure and ground state.", "In a wide-gap oxide of Ti, V, Nb, Ta, Mo or W, the gap in r²SCAN is typically 0 to 15% below the measured edge of absorption, by our tests."], "values": {"lines_allowed_by_symmetry": 35, "strongest_line_cm-1": 787, "strongest_line_percent_of_area": 40, "strongest_line_efficiency_1e-9_per_cm_per_sr": 550, "total_efficiency_1e-9_per_cm_per_sr": 1400, "lines": [{"frequency_cm-1": 41, "symmetry": "Eg", "area_percent_of_strongest": null, "kinetic_energy_and_motion": "Nb 34%, O 34%, Sr 32%"}, {"frequency_cm-1": 64, "symmetry": "Eg", "area_percent_of_strongest": 4, "kinetic_energy_and_motion": "O 81%"}, {"frequency_cm-1": 97, "symmetry": "Eg", "area_percent_of_strongest": 2, "kinetic_energy_and_motion": "Sr 52%, Nb 29%, O 19%"}, {"frequency_cm-1": 103, "symmetry": "A1g", "area_percent_of_strongest": 2, "kinetic_energy_and_motion": "Sr 89%"}, {"frequency_cm-1": 117, "symmetry": "Eg", "area_percent_of_strongest": 3, "kinetic_energy_and_motion": "O 64%, Sr 24%"}, {"frequency_cm-1": 127, "symmetry": "A1g", "area_percent_of_strongest": 20, "kinetic_energy_and_motion": "Sr 93%"}, {"frequency_cm-1": 135, "symmetry": "Eg", "area_percent_of_strongest": 4, "kinetic_energy_and_motion": "Sr 72%, O 22%"}, {"frequency_cm-1": 145, "symmetry": "Eg", "area_percent_of_strongest": "<1", "kinetic_energy_and_motion": "Sr 56%, O 38%"}, {"frequency_cm-1": 157, "symmetry": "Eg", "area_percent_of_strongest": 2, "kinetic_energy_and_motion": "Sr 93%"}, {"frequency_cm-1": 163, "symmetry": "Eg", "area_percent_of_strongest": 1, "kinetic_energy_and_motion": "Sr 56%, O 34%"}, {"frequency_cm-1": 166, "symmetry": "A1g", "area_percent_of_strongest": 2, "kinetic_energy_and_motion": "O 45%, Nb 42%"}, {"frequency_cm-1": 176, "symmetry": "Eg", "area_percent_of_strongest": 1, "kinetic_energy_and_motion": "Sr 48%, Nb 33%, O 19%"}, {"frequency_cm-1": 182, "symmetry": "Eg", "area_percent_of_strongest": 4, "kinetic_energy_and_motion": "Sr 42%, Nb 38%, O 20%"}, {"frequency_cm-1": 197, "symmetry": "A1g", "area_percent_of_strongest": "<1", "kinetic_energy_and_motion": "O 72%, Nb 28%"}, {"frequency_cm-1": 221, "symmetry": "Eg", "area_percent_of_strongest": "<1", "kinetic_energy_and_motion": "Nb 59%, O 32%"}, {"frequency_cm-1": 233, "symmetry": "A1g", "area_percent_of_strongest": "<1", "kinetic_energy_and_motion": "O 97%"}, {"frequency_cm-1": 236, "symmetry": "Eg", "area_percent_of_strongest": 4, "kinetic_energy_and_motion": "O 91%"}, {"frequency_cm-1": 250, "symmetry": "Eg", "area_percent_of_strongest": 3, "kinetic_energy_and_motion": "O 88%"}, {"frequency_cm-1": 270, "symmetry": "Eg", "area_percent_of_strongest": 3, "kinetic_energy_and_motion": "O 89%"}, {"frequency_cm-1": 290, "symmetry": "A1g", "area_percent_of_strongest": "<1", "kinetic_energy_and_motion": "Nb 53%, O 47%"}, {"frequency_cm-1": 308, "symmetry": "A1g", "area_percent_of_strongest": "<1", "kinetic_energy_and_motion": "O 65%, Nb 35%"}, {"frequency_cm-1": 316, "symmetry": "Eg", "area_percent_of_strongest": 15, "kinetic_energy_and_motion": "O 57%, Nb 43%"}, {"frequency_cm-1": 334, "symmetry": "Eg", "area_percent_of_strongest": 24, "kinetic_energy_and_motion": "O 64%, Nb 35%"}, {"frequency_cm-1": 362, "symmetry": "Eg", "area_percent_of_strongest": "<1", "kinetic_energy_and_motion": "O 93%"}, {"frequency_cm-1": 402, "symmetry": "Eg", "area_percent_of_strongest": "<1", "kinetic_energy_and_motion": "O 94%"}, {"frequency_cm-1": 422, "symmetry": "A1g", "area_percent_of_strongest": "<1", "kinetic_energy_and_motion": "O 92%"}, {"frequency_cm-1": 432, "symmetry": "A1g", "area_percent_of_strongest": 7, "kinetic_energy_and_motion": "O 84%"}, {"frequency_cm-1": 434, "symmetry": "Eg", "area_percent_of_strongest": 6, "kinetic_energy_and_motion": "O 99%"}, {"frequency_cm-1": 532, "symmetry": "Eg", "area_percent_of_strongest": "<1", "kinetic_energy_and_motion": "O 100%; stretches Nb–O"}, {"frequency_cm-1": 566, "symmetry": "Eg", "area_percent_of_strongest": 2, "kinetic_energy_and_motion": "O 96%; stretches Nb–O"}, {"frequency_cm-1": 568, "symmetry": "Eg", "area_percent_of_strongest": 21, "kinetic_energy_and_motion": "O 95%; stretches Nb–O"}, {"frequency_cm-1": 672, "symmetry": "Eg", "area_percent_of_strongest": "<1", "kinetic_energy_and_motion": "O 84%, Nb 16%; stretches Nb–O"}, {"frequency_cm-1": 673, "symmetry": "Eg", "area_percent_of_strongest": 3, "kinetic_energy_and_motion": "O 83%, Nb 16%; stretches Nb–O"}, {"frequency_cm-1": 787, "symmetry": "A1g", "area_percent_of_strongest": 100, "kinetic_energy_and_motion": "O 91%; stretches Nb–O"}, {"frequency_cm-1": 845, "symmetry": "A1g", "area_percent_of_strongest": 10, "kinetic_energy_and_motion": "O 96%; stretches Nb–O"}], "optical_modes_by_where_symmetry_allows_them": {"Raman": "11A1g + 24Eg", "infrared": "12A2u + 23Eu", "neither Raman nor infrared": "11A1u + 13A2g"}, "mean_electronic_permittivity": 4.49}, "structure": {"cell": {"a": 5.671, "c": 22.955}, "sites": [["Sr", "2a", 0, 0, 0.25], ["Sr", "4d", "1/3", "2/3", 0.0297], ["Sr", "4d", "1/3", "2/3", 0.3584], ["Nb", "4c", 0, 0, 0.0906], ["Nb", "4d", "1/3", "2/3", 0.1972], ["O", "6f", 0.4571, 0, 0.25], ["O", "12g", 0.1025, 0.3322, 0.4444], ["O", "12g", 0.12, 0.3321, 0.6539]], "relaxed_in": "r²SCAN", "starting_structure": "a measured one from the Crystallography Open Database"}, "ground_state": {"method": "r²SCAN", "program": "dft", "energy_above_hull_meV_per_atom": 0, "magnetic_order": "none"}, "notes_on_the_results": {"notes": ["Its lines under 50 cm⁻¹ aren't counted among the strongest, in the shares or in the efficiencies. They lie close to the laser's own line, and their areas go nearly as the inverse square of an unsure frequency. As calculated, and in percent of the strongest line above 50 cm⁻¹, the area is under 1 at 41 cm⁻¹.", "In the vibration at 787 cm⁻¹, with the largest move of an atom taken as 0.1 Å, the first-order changes of length include −0.11 to +0.11 Å for Nb–O (1.85 to 2.20 Å long, and changing most at 2.20) and 0.00 to +0.05 Å for Sr–O (2.54 to 2.99 Å long, and changing most at 2.58).", "For the three strongest lines above 50 cm⁻¹, the sites with at least 15% of the kinetic energy are: O3 (70%) and O2 (21%) in the A1g line at 787 cm⁻¹; O2 (50%) and Nb2 (33%) in the Eg line at 334 cm⁻¹; O3 (81%) in the Eg line at 568 cm⁻¹. An element's sites are numbered in the structure's order.", "A separate calculation of its harmonic spectrum, by frozen waves, found no imaginary mode at its own wavevectors."]}, "run_times": {"this_property": ["r²SCAN DFPT Γ-point phonons, permittivity and Born charges with their ground state (48 atoms, 16 k-points, further k-points of its own for the field's response): 2.8 min on 16 vCPUs (AMD EPYC).", "r²SCAN DFPT Γ-point phonons with their ground state (48 atoms, 98 k-points): 5.6 min on 16 vCPUs (AMD EPYC).", "r²SCAN DFPT Raman tensors and χ⁽²⁾ with their ground state (48 atoms, 9 k-points, 16-point k-mesh for the density and further k-points of its own for the field's response): 7.7 min on 16 vCPUs (AMD EPYC).", "Together these used 4.3 vCPU-hours."]}}